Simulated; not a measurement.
{"formula": "Ba2FeSbSe5", "space_group": "Pnma", "property": "a calculation that gave no result", "of": {"calculation": "the electrons' response", "settings": {"functional": "hse06"}}, "method": {"name": "the electrons' response in HSE06, for the crystal as relaxed in r²SCAN+rVV10", "program": "dft"}, "notes": ["The remaining notes are on the crystal's structure and ground state.", "Without a U, the gap in r²SCAN+rVV10 of a compound with moments on an open d shell can be several times too narrow.", "r²SCAN+rVV10 can choose the wrong magnetic order, or give one to a crystal that really has none."], "structure": {"cell": {"a": 12.644, "b": 9.13, "c": 9.201}, "sites": [["Ba", "8d", 0.1754, 0.0078, 0.121], ["Fe", "4c", 0.4023, 0.25, 0.3317], ["Sb", "4c", 0.4726, 0.25, 0.9853], ["Se", "4c", 0.0066, 0.25, 0.9598], ["Se", "4c", 0.2208, 0.25, 0.3895], ["Se", "4c", 0.2828, 0.25, 0.8808], ["Se", "8d", 0.0582, 0.5404, 0.6828]], "relaxed_in": "r²SCAN+rVV10", "starting_structure": "a calculated one from the Materials Cloud three-dimensional crystals database, as copied in the data set Massive Atomic Diversity"}, "ground_state": {"method": "r²SCAN+rVV10", "program": "dft", "energy_above_hull_meV_per_atom": 0, "magnetic_order": "antiferromagnetic"}, "notes_on_the_results": {"notes": ["This cell's response would need more memory than we allow."]}, "run_times": {"this_calculation": ["HSE06 single point (72 atoms, 9 k-points, spin-polarised): 20 min on 16 vCPUs (Intel Xeon Platinum 8488C).", "HSE06 DFPT permittivity and Born charges with their ground state, out of memory (72 atoms, 9 k-points, spin-polarised): 1.9 h on 32 vCPUs (Intel Xeon).", "Together these used 66 vCPU-hours."]}}